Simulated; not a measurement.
{"formula": "Ti5Sb3", "space_group": "P6_3/mcm", "property": "relaxed structure and formation energy", "method": {"name": "r²SCAN", "program": "dft", "known_error": "On compounds other than oxides and halides in our tests, it missed measured formation enthalpies by 0.06 eV per atom and volumes by 1.6% on average. Its competing phases and elements may have used any of our builds. Put on one zero, their energies agreed within 0.13 meV per atom in nine of ten, but about one magnetic run in fifty ended in another state."}, "notes": ["A learned potential took the relaxation's first steps, and DFT finished it. No distortion of lower symmetry was looked for, except any that an order of spins or orbitals brings, so the crystal may be unstable against one.", "The values with spin–orbit coupling rest on a further run, with no atom moved and the spins started along c. All the others leave it out.", "The hull is built from a list of measured and predicted phases of these elements, in the same method. Most of those were relaxed by a learned potential and then loosely by DFT, which in a few left the potential's cell as it was.", "In our tests the cohesive energies of 22 transition metals missed by 0.4 eV per atom on average, and a compound carries its elements' errors in proportion.", "The states at the Fermi level are averaged over about 0.1 eV.", "A label such as Ti1 counts that element's sites, in the structure's order.", "The formation energy is relative to ω-Ti (lower in r²SCAN than its usual form) and rhombohedral Sb.", "r²SCAN can give a metal moments that are too large, or that the real one lacks, and can choose the wrong order."], "values": {"formation_energy_eV_per_atom": -0.544, "energy_above_hull_meV_per_atom": 18, "cohesive_energy_eV_per_atom": 4.43, "band_gap_eV": 0.0, "states_at_fermi_level_per_eV_per_atom": 0.69, "unenhanced_sommerfeld_coefficient_mJ_per_K2_per_mol_of_atoms": 1.62, "density_g_per_cm3": 6.61, "volume_Å3_per_atom": 18.99, "magnetic_order": "ferromagnetic", "kind_of_order_is_decided_in_this_method": true, "net_moment_μB_per_formula_unit": 1.7, "formation_energy_with_spin_orbit_eV_per_atom": -0.542, "band_gap_with_spin_orbit_eV": 0.0, "states_at_fermi_level_with_spin_orbit_per_eV_per_atom": 0.68, "dimensions_of_bonding": 3, "is_polar": false, "nearest_neighbours_Å": {"Ti–Ti": 2.71, "Ti–Sb": 2.72}, "neighbours": {"Ti1": "8 Ti (2 at 2.71 and 6 at 3.32 Å) and 6 Sb at 2.85 Å", "Ti2": "5 Sb (2 at 2.72, 1 at 2.89 and 2 at 2.90 Å) and 8 Ti (4 at 3.32 and 4 at 3.41 Å)", "Sb": "9 Ti at 2.72 to 2.90 Å"}, "shortest_distances_of_other_pairs_Å": {"Sb–Sb": 3.3}, "lowest_mixture_of_other_formulas": [{"formula": "Ti10Sb7", "space_group": "P-31m", "share_of_atoms": 0.531, "formation_energy_eV_per_atom": -0.566, "structure_is_by_analogy": true}, {"formula": "Ti2Sb", "space_group": "Cmce", "share_of_atoms": 0.469, "formation_energy_eV_per_atom": -0.551, "structure_is_from": "our own calculations"}], "energy_above_that_mixture_meV_per_atom": 15}, "measured": ["Measured on Ti5Sb3 (Pnma): volume 19.00 Å³/atom (diffraction)."], "structure": {"cell": {"a": 8.042, "c": 5.425}, "sites": [["Ti", "4d", "1/3", "2/3", 0], ["Ti", "6g", 0.2572, 0, 0.25], ["Sb", "6g", 0.6164, 0, 0.25]], "relaxed_in": "r²SCAN", "before_relaxation": {"source": "a guess, made by putting other elements into another crystal's structure, and relaxing or resizing it with learned potentials", "space_group": "P6_3/mcm", "cell": {"a": 8.026, "c": 5.441}, "sites": [["Ti", "4d", "1/3", "2/3", 0], ["Ti", "6g", 0.255, 0, 0.25], ["Sb", "6g", 0.6155, 0, 0.25]]}}, "notes_on_the_results": {"notes": ["The crystal lies 18 meV per atom above another structure of this formula, a measured one (COD 1527140) in space group Pnma. That structure has a formation energy of −0.562 eV per atom and 19.1 Å³ per atom, and is listed with 32 atoms in its primitive cell. On its own mesh of k-points, that structure's gap is zero in r²SCAN (a full calculation may find another magnetic order, and a gap that differs by about 1 eV).", "The relaxed crystal is itself among the listed phases, one built by analogy with a form of Zr₅Sb₃."]}, "run_times": {"relaxation_and_ground_state": ["The learned potential PET-MAD, first guess at the structure, which DFT may not use (16 atoms): 13 s on 4 vCPUs (AMD EPYC).", "r²SCAN single point, 2 runs (16 atoms): 13 s (45 k-points, spin-polarised) and 13 s (200 k-points, light settings) on 4 vCPUs (AMD EPYC).", "r²SCAN single point, 10 runs (spin-polarised): from 11 s (16 atoms, 288 k-points, light settings) to 2.3 min (32 atoms, 144 k-points, light settings) on 16 vCPUs (Intel Xeon), summing to 7.3 min.", "r²SCAN relaxation, 2 runs (16 atoms, 175 k-points, spin-polarised): 28 s (6 steps) and 33 s (5 steps) on 16 vCPUs (Intel Xeon).", "r²SCAN single point, 4 runs (spin-polarised, light settings): from 2.1 min (16 atoms, 200 k-points) to 8.6 min (32 atoms, 144 k-points) on 16 vCPUs (Intel Xeon), summing to 19 min.", "r²SCAN single point with band energies (16 atoms, 324 k-points, bands at 78 k-points, spin-polarised): 33 s on 16 vCPUs (Intel Xeon).", "r²SCAN single point with density of states (16 atoms, 96 k-points, 768-point k-mesh for the density of states, spin-polarised): 34 s on 16 vCPUs (Intel Xeon).", "r²SCAN+SOC single point with density of states (16 atoms, 96 k-points, 768-point k-mesh for the density of states): 60 s on 16 vCPUs (Intel Xeon).", "Together these used 7.8 vCPU-hours."]}}